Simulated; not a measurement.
{"formula": "K3Cu2HP4O14", "space_group": "P-1", "property": "effective masses", "method": {"name": "r²SCAN without spin–orbit coupling or phonons, as the bare bands' conductivity masses, averaged over each edge's carriers at 300 K", "program": "The DFT code and BoltzTraP2 26.3.1", "known_error": "We have no test on magnets or on bands as narrow as its electrons' and holes', whose masses depend strongly on the functional, and whose real carriers often hop as small polarons."}, "notes": ["A carrier's mass is the harmonic mean over directions.", "The distance to the next band is the least at one k-point, among the states within 0.1 eV of the edge.", "The moments are held in their order, which a real crystal may have lost at 300 K. Another order, even of nearly the same energy, can halve or double a heavy mass.", "Values are capped at 50 mₑ. A heavier mass is only rough, and the interpolation's noise can make it far too light.", "The remaining notes are on the crystal's structure and ground state.", "r²SCAN can choose the wrong magnetic order, or give one to a crystal that really has none."], "caution": "Some of these results are doubtful; see the notes after them.", "structure": {"cell": {"a": 5.263, "b": 5.542, "c": 12.717, "alpha": 90.64, "beta": 100.43, "gamma": 117.07}, "sites": [["K", "1a", 0, 0, 0], ["K", "2i", 0.204, 0.852, 0.5637], ["Cu", "2i", 0.0249, 0.7676, 0.2798], ["H", "1e", 0.5, 0.5, 0], ["P", "2i", 0.412, 0.466, 0.3411], ["P", "2i", 0.4386, 0.7055, 0.1484], ["O", "2i", 0.2357, 0.1171, 0.8094], ["O", "2i", 0.2539, 0.378, 0.6232], ["O", "2i", 0.255, 0.8389, 0.1696], ["O", "2i", 0.2694, 0.6353, 0.3733], ["O", "2i", 0.2865, 0.1846, 0.3765], ["O", "2i", 0.3438, 0.4339, 0.2106], ["O", "2i", 0.3646, 0.6025, 0.0293]], "relaxed_in": "r²SCAN", "starting_structure": "a calculated one from the Materials Project"}, "values": {"electron_mass_mₑ": 22, "electron_masses_by_direction_mₑ": {"along a": 7.5, "at 5° from the normal to the ac plane": "over 50", "normal to the ab plane": "over 50"}, "electron_density_of_states_mass_mₑ": 17, "effective_density_of_conduction_states_at_300_K_per_cm3": 1.8e+21, "distance_to_the_next_conduction_band_of_its_spin_eV": 0.0, "hole_mass_mₑ": 7.8, "hole_masses_by_direction_mₑ": {"along [110]": 3.6, "at 14° from [1−10]": 12, "at 13° from the normal to the ab plane": 38}, "hole_density_of_states_mass_mₑ": 6.2, "effective_density_of_valence_states_at_300_K_per_cm3": 3.8e+20, "distance_to_the_next_valence_band_of_its_spin_eV": 0.0}, "ground_state": {"method": "r²SCAN", "program": "dft", "energy_above_hull_meV_per_atom": 0, "magnetic_order": "antiferromagnetic"}, "notes_on_the_results": {"notes": ["Electrons: 7.49 mₑ along a, 260 at 5° from the normal to the ac plane and 1000 normal to the ab plane, with a harmonic mean of 21.7. Their density-of-states mass, with all bands and valleys, is 17.1 mₑ. At the edge's own wavevector, the next band of its spin lies 0.01 eV higher. Among the states within 0.1 eV of the edge, that vertical distance falls to zero.", "The gap of these bands, 1.78 eV, is well under HSE06's, 4.41, but HSE06 can overstate the gaps of such compounds, so either may be the nearer.", "The magnetic cell is twice as large as the crystal's primitive cell. That folds the bands, so the next band can be the same one, brought from another wavevector.", "The remaining notes are on the crystal's structure and ground state.", "Without a U, the gap in r²SCAN of a compound with moments on an open d shell can be several times too narrow."]}, "run_times": {"this_property": ["r²SCAN single point with band energies, 7 runs (48 atoms, 80 k-points, spin-polarised): from 1.7 min (bands at 50 k-points) to 3.6 min (bands at 160 k-points) on 16 vCPUs, summing to 18 min.", "BoltzTraP2, band interpolation and Boltzmann transport (48 atoms, 16 bands, 311 irreducible k-points): 6 s on 4 vCPUs (AMD EPYC).", "Together these used 4.9 vCPU-hours."]}}